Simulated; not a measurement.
{"formula": "Pu2Cl3F2", "space_group": "C2/m", "property": "electric field gradients and quadrupole couplings", "method": {"name": "r²SCAN+U (U = 1 eV on Pu)", "program": "dft", "known_error": "In our tests on 74 crystals, none a known magnet or with a U, 83 quadrupole couplings lay typically 10% from the measured ones, but small ones can be far off, and in four salts with nearly degenerate d orbitals Fe's Mössbauer splittings were mostly 1.6 to 3 times too large."}, "notes": ["The gradients are for atoms at rest. Vzz is the tensor's principal value of largest size. A coupling is the size of eQVzz/h, for the isotope's tabulated quadrupole moment Q (Stone, IAEA, INDC(NDS)-0833, 2021). A site's number counts its element's sites in the structure's order.", "Spin–orbit coupling is left out, which can move the gradients at and beside Pu. In our tests it moved some heavy elements' by next to nothing, and Bi's in Bi₂Se₃ by over half.", "The gradients are those of the magnetic state, whose order, uneven filling of the orbitals or slight distortion can give a site a gradient or an asymmetry that the structure's symmetry forbids. Where it makes a site's atoms differ, the largest is given. An NQR line leaves out the hyperfine field of that order, which would split it.", "The remaining notes are on the crystal's structure and ground state.", "r²SCAN+U can choose the wrong magnetic order, or give one to a crystal that really has none."], "caution": "Some of these results are doubtful; see the notes after them.", "values": {"sites": {"Pu": {"Vzz_1e21_V_per_m2": null}, "Cl1": {"Vzz_1e21_V_per_m2": -7.17, "asymmetry": 0.18, "Vzz_axis": "at 87° to its shortest bond (to Pu)", "isotope": "35Cl", "quadrupole_coupling_size_MHz": 14.2, "highest_NQR_line_MHz": 7.12}, "Cl2": {"Vzz_1e21_V_per_m2": -2.62, "asymmetry": 0.87, "Vzz_axis": "at 51° to its shortest bond (to Pu)", "isotope": "35Cl", "quadrupole_coupling_size_MHz": 5.18, "highest_NQR_line_MHz": 2.9}, "F": {"Vzz_1e21_V_per_m2": -3.14, "asymmetry": 0.34}}}, "structure": {"cell": {"a": 12.542, "b": 4.003, "c": 6.671, "beta": 99.79}, "sites": [["Pu", "4i", 0.3261, 0, 0.7923], ["Cl", "2a", 0, 0, 0], ["Cl", "4i", 0.1333, 0, 0.5005], ["F", "4i", 0.2622, 0, 0.1242]], "relaxed_in": "r²SCAN+U (U = 1 eV on Pu)", "starting_structure": "a calculated one from the Alexandria database"}, "ground_state": {"method": "r²SCAN+U", "program": "dft", "energy_above_hull_meV_per_atom": 42, "magnetic_order": "ferromagnetic", "kind_of_order_is_decided_in_this_method": false}, "notes_on_the_results": {"notes": ["In 10²¹ V/m², Vzz comes out as +13.4 (asymmetry 0.53) at Pu. That isn't given as a value, since the f shell may be partly filled, and this calculation can't be relied on for which of its orbitals are filled.", "By Löwdin's projections, Cl1's p orbital along the axis of Vzz holds 1.89 electrons, and the two across it 1.78 each on average; Cl2's p orbital along the axis of Vzz holds 1.82 electrons, and the two across it 1.78 each on average. These counts move charge from anions to cations, so they compare only between sites with like neighbours, and to about 0.03 electron. In our tests an imbalance of under 0.2 electron followed the gradient poorly.", "Where the asymmetry is near 1, Vzz's sign and axis say little.", "The remaining notes are on the crystal's structure and ground state.", "The ground state's moments on plutonium are the spins alone, without the orbital moments that spin–orbit coupling brings. The real moments on plutonium, and their order, may be quite different, or they may vanish.", "The magnetic order is undecided, since the lowest states are too close to rank with confidence.", "The gap depends on the order: in r²SCAN+U and on the same k-points, another state, with opposed spins and no net moment, has a gap that is 0.09 eV wider.", "An order of the f orbitals strains the crystal by up to 1.5% and shifts atoms by up to 0.09 Å, which is averaged out in the structure that is given.", "The electrons with a U may settle in several states, and this is the lowest that a search found in this cell. An order of f orbitals can distort a crystal far more here than it really does."]}, "run_times": {"this_property": ["r²SCAN+U single point with electric field gradients (7 atoms, 576 k-points, spin-polarised): 70 s on 16 vCPUs (AMD EPYC).", "r²SCAN+U single point (7 atoms, 576 k-points, spin-polarised): 2.5 min on 16 vCPUs (Intel Xeon).", "Together these used 58 vCPU-minutes."]}}